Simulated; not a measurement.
{"formula": "C7H5N4Tl", "space_group": "C2/c", "property": "one free layer's structure and bands, and the energy to peel it off the crystal", "method": {"name": "r²SCAN+rVV10, with HSE06 for the gap that is marked so", "program": "dft", "known_error": "In our tests its exfoliation energies lay within the wide scatter of measurements for three crystals and 35% under the one measurement for a fourth, the gaps of 11 monolayers were on average a fifth narrower than tunnelling spectra give on a substrate (which itself narrows them), and the ionisation energies of three dichalcogenides were within 0.15 eV of the usual values on a substrate, so that with the narrow gaps their affinities came out 0.4 to 0.6 eV too large, while wide-gap BN's ionisation energy was 1.5 eV too small. Those tests were all without HSE06."}, "notes": ["X lies along the layer's a, and Y along its b.", "The layer's other figures leave out spin–orbit coupling.", "The shortest contact between the crystal's layers is H–H.", "The layer was relaxed with about 14 Å of vacuum between its images, keeping its symmetry, and wasn't tested for distortions or unstable vibrations. Its cell is converged to about 0.3% by its stress, with any steps made between relaxations in fixed cells.", "The space group and the ground state are the bulk crystal's, as are the sizes of the errors in the later notes, though their warnings about the method hold for the layer too.", "The remaining notes are on the crystal's structure and ground state.", "The gap in r²SCAN+rVV10 is typically 20 to 30% too narrow, by our tests.", "With spin–orbit coupling a gap in r²SCAN+rVV10 is usually too narrow, so it needn't be nearer the real one than the gap without."], "caution": "Some of these results are doubtful; see the notes after them.", "structure": {"free_layer": {"layer_group_in_its_standard_setting": "p2/b11", "cell": {"a": 3.779, "b": 12.779, "gamma": 90.0}, "columns": ["element", "x", "y", "height_Å"], "atoms": [["Tl", 0.0136, 0.1222, -1.244], ["Tl", 0.9864, 0.6222, -1.244], ["Tl", 0.0136, 0.3778, 1.244], ["Tl", 0.9864, 0.8778, 1.244], ["C", 0.1069, 0.0433, -6.797], ["C", 0.8931, 0.5433, -6.797], ["C", 0.0449, 0.9374, -6.57], ["C", 0.9551, 0.4374, -6.57], ["C", 0.2621, 0.1041, -5.803], ["C", 0.7379, 0.6041, -5.803], ["C", 0.138, 0.8924, -5.359], ["C", 0.862, 0.3924, -5.359], ["C", 0.3547, 0.0596, -4.587], ["C", 0.6453, 0.5596, -4.587], ["C", 0.2938, 0.9532, -4.357], ["C", 0.7062, 0.4532, -4.357], ["C", 0.3966, 0.9051, -3.096], ["C", 0.6034, 0.4051, -3.096], ["C", 0.3966, 0.5949, 3.096], ["C", 0.6034, 0.0949, 3.096], ["C", 0.2938, 0.5468, 4.357], ["C", 0.7062, 0.0468, 4.357], ["C", 0.3547, 0.4404, 4.587], ["C", 0.6453, 0.9404, 4.587], ["C", 0.138, 0.6076, 5.359], ["C", 0.862, 0.1076, 5.359], ["C", 0.2621, 0.3959, 5.803], ["C", 0.7379, 0.8959, 5.803], ["C", 0.0449, 0.5626, 6.57], ["C", 0.9551, 0.0626, 6.57], ["C", 0.1069, 0.4567, 6.797], ["C", 0.8931, 0.9567, 6.797], ["N", 0.4254, 0.8019, -2.881], ["N", 0.5746, 0.3019, -2.881], ["N", 0.4795, 0.9593, -1.987], ["N", 0.5205, 0.4592, -1.987], ["N", 0.4712, 0.2936, -1.611], ["N", 0.5288, 0.7936, -1.611], ["N", 0.4391, 0.3871, -1.072], ["N", 0.5609, 0.8871, -1.072], ["N", 0.4391, 0.1129, 1.072], ["N", 0.5609, 0.6129, 1.072], ["N", 0.4712, 0.2064, 1.611], ["N", 0.5288, 0.7064, 1.611], ["N", 0.4795, 0.5408, 1.987], ["N", 0.5205, 0.0408, 1.987], ["N", 0.4254, 0.6981, 2.881], ["N", 0.5746, 0.1981, 2.881], ["H", 0.0326, 0.0783, -7.743], ["H", 0.9674, 0.5783, -7.743], ["H", 0.0804, 0.3902, -7.335], ["H", 0.9195, 0.8902, -7.335], ["H", 0.3167, 0.1863, -5.975], ["H", 0.6833, 0.6863, -5.975], ["H", 0.0892, 0.8102, -5.164], ["H", 0.9108, 0.3102, -5.164], ["H", 0.4835, 0.1077, -3.836], ["H", 0.5165, 0.6077, -3.836], ["H", 0.4835, 0.3923, 3.836], ["H", 0.5165, 0.8923, 3.836], ["H", 0.0892, 0.6898, 5.164], ["H", 0.9108, 0.1898, 5.164], ["H", 0.3167, 0.3137, 5.975], ["H", 0.6833, 0.8137, 5.975], ["H", 0.0804, 0.1098, 7.335], ["H", 0.9195, 0.6098, 7.335], ["H", 0.0326, 0.4217, 7.743], ["H", 0.9674, 0.9217, 7.743]], "relaxed_in": "r²SCAN+rVV10"}, "bulk_crystal": {"cell": {"a": 32.35, "b": 3.776, "c": 12.617, "beta": 98.43}, "sites": [["Tl", "8f", 0.0384, 0.0115, 0.3958], ["C", "8f", 0.0979, 0.3763, 0.1455], ["C", "8f", 0.1382, 0.237, 0.1272], ["C", "8f", 0.1506, 0.2478, 0.0257], ["C", "8f", 0.1652, 0.0957, 0.2134], ["C", "8f", 0.1898, 0.1208, 0.0116], ["C", "8f", 0.2041, -0.0327, 0.1986], ["C", "8f", 0.2165, -0.0197, 0.0977], ["N", "8f", 0.0356, 0.4256, 0.6194], ["N", "8f", 0.0487, 0.4285, 0.723], ["N", "8f", 0.0661, 0.4531, 0.0681], ["N", "8f", 0.0877, 0.4487, 0.2424], ["H", "8f", 0.1303, 0.3645, 0.9586], ["H", "8f", 0.155, 0.0865, 0.2914], ["H", "8f", 0.1996, 0.1347, 0.9332], ["H", "8f", 0.2248, 0.1444, 0.7654], ["H", "8f", 0.247, 0.1198, 0.5863]], "relaxed_in": "r²SCAN+rVV10", "starting_structure": "a measured one from the Crystallography Open Database"}}, "values": {"exfoliation_energy_meV_per_Å2": 12.4, "exfoliation_energy_meV_per_atom": 9, "layer_band_gap_eV": 3.34, "layer_gap_is_direct": false, "layer_least_direct_gap_eV": 3.64, "layer_valence_top_at": "a point 0.2 of the way from Γ to Y", "layer_conduction_bottom_at": "X", "layer_band_gap_hse06_eV": 4.16, "layer_band_gap_with_spin_orbit_eV": 3.16, "layer_ionisation_energy_eV": 5.24, "layer_electron_affinity_eV": 1.9, "layer_magnetic_order": "none", "layer_thickness_between_outermost_nuclei_Å": 15.49, "layer_strain_when_freed_percent": {"least": 0.1, "greatest": 1.3}, "layer_spacing_in_the_crystal_Å": 16.0, "shortest_contact_between_layers_Å": 2.42}, "ground_state": {"method": "r²SCAN+rVV10", "program": "dft", "energy_above_hull_meV_per_atom": 243, "magnetic_order": "none"}, "notes_on_the_results": {"notes": ["The layer changes its shape when it's freed, with atoms moving by up to 1.1 Å.", "Where the edges lie is less sure than the gap, since other valleys may come close.", "In HSE06, by the DFT code, at the same positions and without spin–orbit coupling, the layer's gap is 4.16 eV, indirect by 0.15 eV. The crystal's gap in HSE06 is 4.30 eV.", "In the DFT code's r²SCAN+rVV10, the layer's gap is 3.16 eV with spin–orbit coupling and 3.34 eV without. The edges weren't searched for, so the gap with it may be narrower.", "The remaining notes are on the crystal's structure and ground state.", "The ground state's band edges weren't searched for again with spin–orbit coupling, so its gap with that may be too wide."]}, "run_times": {"this_property": ["r²SCAN+rVV10 single point, 11 runs (68 atoms): from 13 s to 21 s (both of those: 24 k-points) on 16 vCPUs (AMD EPYC), summing to 3.1 min.", "r²SCAN+rVV10 relaxation in a fixed cell, 12 runs (68 atoms): from 42 s (24 k-points, 10 steps) to 2.3 min (12 k-points, cell with vacuum, 23 steps) on 16 vCPUs (AMD EPYC), summing to 16 min.", "r²SCAN+rVV10 single point with band energies, 6 runs (68 atoms, cell with vacuum): from 23 s (12 k-points, bands at 20 k-points) to 51 s (12 k-points, bands at 42 k-points) on 16 vCPUs (AMD EPYC), summing to 3.4 min.", "HSE06 single point with band energies, 2 runs (68 atoms): 42 s (10 k-points, bands at 4 k-points) and 53 s (6 k-points, bands at 3 k-points, cell with vacuum) on 32 vCPUs (AMD EPYC).", "r²SCAN+rVV10+SOC single point with band energies (68 atoms, 8 k-points, bands at 15 k-points, cell with vacuum): 63 s on 16 vCPUs (AMD EPYC).", "Together these used 7.0 vCPU-hours."]}}